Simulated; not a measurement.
{"formula": "CrH", "space_group": "P6_3/mmc", "property": "relaxed structure and ground state", "method": {"name": "OFR2", "program": "VASP 6.6.1", "in_general": "The crystal is relaxed with density functional theory in VASP, a plane-wave PAW code, using OFR2, a meta-GGA functional that takes the density's Laplacian in place of the orbitals' kinetic energy, with spin. DFT starts from a learned potential's guess (PET-MAD or PET-OMat) where that lies near the starting structure, and from the starting structure too where the guess goes far. A few collinear magnetic orders are tried wherever a moment survives, and the relaxation keeps the starting symmetry unless such an order lowers it. All this is at 0 K, for perfectly ordered crystals, without zero-point energy, spin–orbit coupling, a Hubbard U or long-range dispersion forces. VASP gives the energies, forces and stresses, and our own optimiser moves the atoms and the cell, with the stress corrected for the finite cutoff. In our tests 14 of 17 magnets with up to four atoms gave a result, for 4 to 38 core-hours each, and most larger ones hadn't after three hours on 16 CPUs. Its stress missed its energy's slope by enough to move the volumes of elemental H, Mn and Fe by 4 to 5%, and its forces on Zr were noisy by up to 0.08 eV/Å. Two elements that it doesn't take here converged in it to energies that seem too low by over 0.1 eV per atom, and a compound could do the same.", "caveats": ["In our tests this functional took one or more elements, which it isn't run on, to energies that seem too low by over 0.1 eV per atom. A compound could do the same."]}, "structure": {"cell": {"a": 2.646, "c": 4.305}, "sites": [["Cr", "2c", "1/3", "2/3", 0.25], ["H", "2a", 0, 0, 0]], "relaxed_in": "OFR2", "starting_structure": "a calculated one from the Alexandria database", "before_relaxation": {"space_group": "P6_3/mmc", "cell": {"a": 2.67, "c": 4.35}, "sites": [["Cr", "2c", "1/3", "2/3", 0.25], ["H", "2a", 0, 0, 0]]}}, "values": {"volume_Å3_per_atom": 6.53, "density_g_per_cm3": 6.74, "formation_energy_eV_per_atom": 0.005, "band_gap_eV": 0.0, "magnetic_order": "none"}, "notes_on_the_results": {"notes": ["Relaxed CrH: space group P6_3/mmc, 4 atoms in the primitive cell, 6.53 Å³ per atom, 6.74 g/cm³", "Neighbours: Cr has 6 H at 1.87 Å and 12 Cr (6 at 2.64 and 6 at 2.65 Å) [CrH₆ trigonal prism]. H has 6 Cr at 1.87 Å.", "Formation energy: 0.005 eV per atom, from antiferromagnetic bcc Cr (space group Im-3m) and H₂ molecules.", "Magnetism: no moments. No lower state came from starting with parallel or opposed spins.", "Band gap (OFR2): none, so it is a metal. The density of states at the Fermi level, averaged over about 0.1 eV, is 0.52 per eV per atom."]}, "run_times": {"this_calculation": ["VASP, OFR2 single point, 15 runs (light settings): from 20 s (4 atoms, 1,152 k-points) to 7.0 min (8 atoms, 504 k-points, spin-polarised) on 4 vCPUs, summing to 41 min.", "VASP, OFR2 single point, 4 runs (spin-polarised, light settings): from 1.7 min (8 atoms, 576 k-points) to 5.2 min (16 atoms, 288 k-points) on 16 vCPUs, summing to 14 min.", "The learned potential PET-OMat, finite-difference Hessian to precondition DFT's relaxation, 4 runs (4 atoms): 7 to 15 s each on 4 vCPUs, summing to 38 s.", "VASP, OFR2 relaxation, 3 runs (4 atoms, 847 k-points): from 2.1 min (4 steps) to 20 min (spin-polarised, 6 steps) on 4 vCPUs (AMD EPYC), summing to 31 min.", "VASP, OFR2 relaxation (4 atoms, 5,200 k-points, 4 steps): 3.0 min on 16 vCPUs (AMD EPYC).", "VASP, OFR2 single point with band energies (4 atoms, 2,025 k-points, bands at 316 k-points): 85 s on 4 vCPUs (Intel Xeon).", "Together these used 9.4 vCPU-hours."]}}